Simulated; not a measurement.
{"formula": "Rh3Cu2Sb", "space_group": "P-3m1", "property": "orbital make-up of the electronic states", "method": {"name": "r²SCAN, with Löwdin's projections of the states", "program": "our DFT code", "known_error": "In our tests on 61 crystals, our DFT code and VASP agreed within 0.05 eV on a centre and 1 point on a share nine times in ten, but another choice of orbitals often changes a share by 10 to 60% of itself, and typically moves a centre by 0.1 eV, or by 0.3 for an early metal's d and 0.7 for a metal's p."}, "notes": ["Our DFT code projects the states on free atoms' orbitals, made orthogonal by Löwdin's method, and our own script averages over energy, so counts and shares are approximate.", "A shell's centre is the mean energy of the middle 80% of its filled states, over all its element's atoms, and its marks are the means around their 10% and 90% points. Its count includes its share of the bonds, so a formally empty shell has one too.", "Energies are from the Fermi level, and states are counted down to −12 eV, or −17 for Sb 5s and Sb 5p. A shell may have gaps between its marks, so its centre is a mean and needn't be a level. Weight in a distant band can pull a mark far out, and the centre too.", "Densities of states are of both spins, and are converged to about 5%, except beside narrow peaks and in dips. Those at the Fermi level are averaged over about 0.1 eV, so beside a steep edge they take in its tail.", "The rest of the states lies in shells that aren't named, such as most elements' outer s, or in no orbital, as between the atoms. Most metals' empty p shells aren't projected on, so their neighbours' counts and shares take in part of that weight.", "These states are calculated without spin–orbit coupling, which would split Sb 5p."], "structure": {"cell": {"a": 4.285, "c": 5.282}, "sites": [["Rh", "1a", 0, 0, 0], ["Rh", "2d", "1/3", "2/3", 0.3367], ["Cu", "2d", "1/3", "2/3", 0.8563], ["Sb", "1b", 0, 0, 0.5]], "relaxed_in": "r²SCAN", "starting_structure": "a calculated one from the Open Quantum Materials Database"}, "values": {"filled_shells": {"Rh 4d": {"electrons_per_atom": 8.6, "centre_eV": -2.48, "lower_mark_eV": -4.9, "upper_mark_eV": -0.6}, "Cu 3d": {"electrons_per_atom": 9.7, "centre_eV": -2.32, "lower_mark_eV": -3.9, "upper_mark_eV": -1.0}, "Sb 5s": {"electrons_per_atom": 1.4, "centre_eV": -10.92, "lower_mark_eV": -11.7, "upper_mark_eV": -5.7}, "Sb 5p": {"electrons_per_atom": 3.1, "centre_eV": -5.12, "lower_mark_eV": -6.7, "upper_mark_eV": -2.1}}, "states_at_the_fermi_level_per_eV_per_atom": 0.66, "mean_states_per_eV_per_atom_in_ranges_from_the_fermi_level": {"−1.5 to 0 eV": 1.52, "−0.3 to 0 eV": 1.19, "0 to 0.3 eV": 0.41, "0 to 1.5 eV": 0.39}, "shares_at_the_fermi_level_percent": {"Rh 4d": 75, "Cu 3d": 17, "Sb 5p": 3, "Sb 5s": 1, "the rest": 4}, "states_at_the_fermi_level_per_eV_per_atom_of_its_element": {"Rh 4d": 0.99, "Cu 3d": 0.34, "Sb 5s": 0.03, "Sb 5p": 0.12}}, "ground_state": {"method": "r²SCAN", "program": "our DFT code", "energy_above_hull_meV_per_atom": 0, "magnetic_order": "none"}, "notes_on_the_results": {"notes": ["Within 1.5 eV of the Fermi level the density of states, per eV and atom and averaged over about 0.1 eV, is highest (2.86) at −1.40 eV. It stays above half of that from −2.23 to −1.18 eV, which reaches beyond those 1.5 eV. Within 1.5 eV of the Fermi level it is lowest (0.23) at +0.40 eV."]}, "run_times": {"this_property": ["Our DFT code, r²SCAN single point with density of states (6 atoms, 700 k-points, 4,212-point k-mesh for the density of states): 15 s on 16 vCPUs (AMD EPYC)."]}}